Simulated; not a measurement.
{"formula": "U3Si", "space_group": "I4/mcm", "property": "relaxed structure and ground state", "method": {"name": "PBEsol", "program": "dft", "in_general": "The crystal is relaxed with density functional theory in a plane-wave PAW code, using PBEsol, a GGA functional, with spin. DFT starts from a learned potential's guess (PET-MAD or PET-OMat) where that lies near the starting structure, and from the starting structure too where the guess goes far. A few collinear magnetic orders are tried wherever a moment survives, and the relaxation keeps the starting symmetry unless such an order lowers it. All this is at 0 K, for perfectly ordered crystals, without zero-point energy, spin–orbit coupling, a Hubbard U or long-range dispersion forces.", "caveats": ["Spin–orbit coupling, which is left out, splits the 5f bands of uranium, and DFT can miss strong correlation in them, so the real states at the Fermi level may be quite different."]}, "notes": ["Uranium has no stable isotope, so this crystal is radioactive."], "values": {"volume_Å3_per_atom": 18.38, "density_g_per_cm3": 16.76, "formation_energy_eV_per_atom": -0.237, "band_gap_eV": 0.0, "magnetic_order": "none"}, "structure": {"cell": {"a": 5.909, "c": 8.423}, "sites": [["U", "4b", 0, 0.5, 0.25], ["U", "8h", 0.2189, 0.7189, 0], ["Si", "4a", 0, 0, 0.25]], "relaxed_in": "PBEsol", "starting_structure": "a measured one from the Crystallography Open Database", "before_relaxation": {"space_group": "I4/mcm", "cell": {"a": 6.033, "c": 8.69}, "sites": [["U", "4b", 0, 0.5, 0.25], ["U", "8h", 0.226, 0.726, 0], ["Si", "4a", 0, 0, 0.25]]}}, "measured": ["Measured at an unlisted temperature: a = 6.033 Å and c = 8.690 Å (Kimmel and Nadiv, Acta Crystallographica B 31, 1351, 1975; COD 2106537). The relaxed volume is 7.0% smaller. In the measured cell, the relaxed fractional coordinates put every atom within 0.07 Å of its measured place."], "notes_on_the_results": {"notes": ["Relaxed U₃Si: space group I4/mcm, 8 atoms in the primitive cell, 18.38 Å³ per atom, 16.76 g/cm³", "Neighbours: U1 has 8 U (4 at 2.79 and 4 at 3.15 Å) and 4 Si at 2.95 Å [cuboctahedron]. U2 has 9 U (8 at 2.79 to 3.15 and 1 at 3.66 Å) and 4 Si at 2.98 Å. Si has 12 U (4 at 2.95 and 8 at 2.98 Å) [cuboctahedron].", "Formation energy: −0.237 eV per atom, from α-U (space group Cmcm) and Si (space group Fd-3m).", "Magnetism: no moments. No lower state came from starting with parallel or opposed spins.", "Band gap (PBEsol): none, so it is a metal. The density of states at the Fermi level, averaged over about 0.1 eV, is 2.07 per eV per atom. Spin–orbit coupling, which is left out, splits the 5f bands of uranium, and DFT can miss strong correlation in them, so the real states at the Fermi level may be quite different."]}, "run_times": {"this_calculation": ["PBEsol single point, 12 runs: from 4 s (8 atoms, 6×6×6 k-mesh, light settings) to 1.9 min (8 atoms, 6×6×6 k-mesh, spin-polarised, light settings) on 4 vCPUs, summing to 7.9 min.", "PBEsol relaxation (8 atoms, 7×7×7 k-mesh, 7 steps): 42 s on 4 vCPUs (AMD EPYC).", "PBEsol single point with band energies (8 atoms, 7×7×7 k-mesh, bands at 145 k-points): 16 s on 4 vCPUs (AMD EPYC).", "Together these used 35 vCPU-minutes."]}}